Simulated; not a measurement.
{"formula": "CuFeAtO6", "space_group": "P4_2nm", "property": "Bader charges", "method": {"name": "r²SCAN+U (U = 3 eV on Cu and 2.5 eV on Fe), with Bader's analysis of the density", "program": "our DFT code", "known_error": "In our tests on over 100 crystals, our DFT code's and VASP's mean charges of an element differed by 0.01 e in the median, and by about 0.3 e at most, in perchlorates, where our DFT code's match a calculation with all the electrons."}, "notes": ["A Bader charge is not an oxidation state: in a salt it's usually smaller, and in an alloy it also counts how the atoms share the space.", "Our own script averages the atoms' charges, and gives any maximum of the density on a bond between two like atoms of a non-metal or metalloid to those atoms.", "Electrons between the atoms, as in an electride, count as an atom's unless the density has a maximum there.", "The values leave out spin–orbit coupling.", "The remaining notes are on the crystal's structure and ground state.", "Nearly all the compounds of At from which the hull is built are copies of like elements' compounds, so a missing competing phase is likelier than usual.", "Spin–orbit coupling, left out unless a result names it, is strong in At. In our r²SCAN tests it raised four astatides' formation energies by 0.2 eV per At atom, lowered KAtF₄'s by as much, and narrowed the astatides' gaps by up to 0.9 eV.", "r²SCAN+U can choose the wrong magnetic order, or give one to a crystal that really has none."], "caution": "The crystal's structure or ground state is in some doubt; see the notes after the results.", "values": {"mean_charges_e": {"Cu": 1.46, "Fe": 1.98, "At": 3.04, "O": -1.08}, "mean_basin_volumes_Å3": {"Cu": 7.9, "Fe": 7.5, "At": 12.8, "O": 12.4}}, "structure": {"cell": {"a": 4.689, "c": 9.342}, "sites": [["Cu", "2a", 0, 0, 0], ["Fe", "2a", 0, 0, 0.3328], ["At", "2a", 0, 0, 0.6671], ["O", "4c", 0.1989, 0.1989, 0.4972], ["O", "4c", 0.1987, 0.1987, 0.8402], ["O", "4c", 0.1877, 0.1877, 0.168]], "relaxed_in": "r²SCAN+U (U = 3 eV on Cu and 2.5 eV on Fe)", "starting_structure": "a guess, made by putting other elements into another crystal's structure, with its cell estimated from like compounds, by learned potentials and a fit to DFT's volumes"}, "ground_state": {"method": "r²SCAN+U", "program": "our DFT code", "energy_above_hull_meV_per_atom": 114, "magnetic_order": "antiferromagnetic"}, "notes_on_the_results": {"notes": ["The remaining notes are on the crystal's structure and ground state.", "Against the structure on which the magnetic orders were first compared, the lowest one's relaxation strains the crystal by up to 1.4% and shifts atoms by up to 0.09 Å.", "The crystal comes out as a metal with its U, which suits insulators: a U favours moments, and an order of charges or orbitals that would open a gap can be missed."]}, "run_times": {"this_property": ["Our DFT code, r²SCAN+U single point with Bader charges (18 atoms, 432 k-points, spin-polarised): 3.0 min on 16 vCPUs (Intel Xeon)."]}}